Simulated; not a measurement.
{"formula": "Na3Sb", "space_group": "P6_3/mmc", "property": "Bader charges", "method": {"name": "r²SCAN+rVV10, with Bader's analysis of the density", "program": "our DFT code", "known_error": "In our tests on over 100 crystals, our DFT code's and VASP's mean charges of an element differed by 0.01 e in the median, and by about 0.3 e at most, in perchlorates, where our DFT code's match a calculation with all the electrons."}, "notes": ["A Bader charge is not an oxidation state: in a salt it's usually smaller, and in an alloy it also counts how the atoms share the space.", "Our own script averages the atoms' charges, and gives any maximum of the density on a bond between two like atoms of a non-metal or metalloid to those atoms.", "The values leave out spin–orbit coupling.", "The remaining notes are on the crystal's structure and ground state.", "Without spin–orbit coupling, a narrow gap in r²SCAN+rVV10 of a compound of Sb, Te, Hg or Tl can be too wide as well as too narrow.", "With spin–orbit coupling a gap in r²SCAN+rVV10 is usually too narrow, so it needn't be nearer the real one than the gap without."], "structure": {"cell": {"a": 5.305, "c": 9.436}, "sites": [["Na", "2b", 0, 0, 0.25], ["Na", "4f", "1/3", "2/3", 0.5832], ["Sb", "2c", "1/3", "2/3", 0.25]], "relaxed_in": "r²SCAN+rVV10", "starting_structure": "a measured one from the Crystallography Open Database"}, "values": {"mean_charges_e": {"Na": 0.78, "Sb": -2.33}, "mean_basin_volumes_Å3": {"Na": 12.0, "Sb": 78.9}}, "ground_state": {"method": "r²SCAN+rVV10", "program": "our DFT code", "energy_above_hull_meV_per_atom": 0, "magnetic_order": "none"}, "run_times": {"this_property": ["Our DFT code, r²SCAN+rVV10 single point with Bader charges (8 atoms, 196 k-points): 12 s on 4 vCPUs (AMD EPYC)."]}}